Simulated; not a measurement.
{"material": "amorphous In₆₆Sn₂₀Mg₁₄ oxide", "family": "amorphous oxide semiconductors", "design": {"base": "In", "second": "Mg", "second_percent": 14, "third": "Sn", "third_percent": 20, "fourth": null, "fourth_percent": 0}, "nominal_atomic_percent": {"In": 26.09, "Mg": 5.53, "O": 60.47, "Sn": 7.91}, "method": "One cell of this glass, which learned potentials quenched from the melt and DFT then relaxed. One cell's values scatter about the glass's. Springs kept the hot anions from pairing. So fast a quench leaves more disorder than a real glass has, and the composition may really crystallise or unmix. VASP then calculated the cells in r²SCAN+rVV10 at one k-point, without spin. A cell counts as relaxed if no force is over 0.15 eV/Å. A learned potential proposes how the ions follow a strain or a field, and directions in which it slides are pinned. That can leave one cell's modulus a fifth too high. The moduli are Voigt's averages, an upper bound. Neighbours are counted within 1.32 times the cation's usual distance to its three nearest anions, and their means are over the cations. The mean bond length averages each kind of bond's median. The formation energy is from the elements' crystals and molecules, whose runs had their own cutoff and k-meshes, with no correction. The electrons' responses are plain r²SCAN's. ε∞ is from our DFT code, by perturbation theory on a 3×3×3 mesh, with the cells as VASP had relaxed them. The ions' part of κ is VASP's, with Born charges from a finite field at one k-point. The spectrum is VASP's, of independent electrons on a 3×3×3 mesh, with the empty bands raised by HSE06's shift. Tauc's line is fitted where α is 30,000 to 200,000 per cm, and no gap is given where it ends well below the cells' lowest transitions. The index is at 633 nm, from our DFT code's ε∞, with that spectrum's dispersion.", "check_against_measurements": {"summary": "Against measurements on dense films and bulk glasses of oxides and oxynitrides, this method's mean error, and its root-mean-square error in a change, were: density 1% low and 5% (45 cases); Young's modulus 18% low and 21% (29 cases); index 1% high and 3% (34 cases); dielectric constant κ 3% low and 37% (76 cases); Tauc gap 13% low and 23% (31 cases, and 1 with no value). Over amorphous materials of all sorts, they were 1% high and 2% for 50 bond lengths, and 1% high and 13% for 53 coordination numbers. No formation energy or thermal conductivity was compared. Those cases had ε∞ from VASP's finite field at one k-point, so the index and κ with our DFT code's ε∞ haven't been compared with measurements.", "properties": {"density": {"bar": "met", "least_change_taken_as_resolved": "12%"}, "Young's modulus": {"bar": "missed, with an error in a change of 21% (23% among films), against a bar of 11% and 64% for predicting no change", "least_change_taken_as_resolved": "26%"}, "refractive index": {"bar": "missed, with an error in a change of 4.1% among films, against a bar of 3.5% and 19% for predicting no change", "least_change_taken_as_resolved": "7%"}, "dielectric constant κ": {"bar": "missed, with an error in a change of 37% (45% among films), against a bar of 15% and 90% for predicting no change", "least_change_taken_as_resolved": "57%"}, "mean bond length": {"bar": "missed, with an error in a change of 2.7% among films, against a bar of 2% and 22% for predicting no change", "least_change_taken_as_resolved": "4%"}, "mean coordination number": {"bar": "missed, with an error in a change of 13% (15% among films), against a bar of 10% and 69% for predicting no change", "least_change_taken_as_resolved": "17%"}}}, "atoms_in_the_cell": {"In": 26, "Mg": 6, "O": 61, "Sn": 8}, "density_g_per_cm3": 6.378, "youngs_modulus_gpa": 108.168, "mean_coordination": 5.6, "mean_bond_length_angstrom": 2.119, "formation_energy_ev_per_atom": -1.907, "static_dielectric_constant": 14.453, "refractive_index": 2.119, "bulk_modulus_gpa": 111.957, "shear_modulus_gpa": 40.392, "electronic_dielectric_constant": 4.239, "hse06_gap_between_levels_at_gamma_ev": 2.205, "failures": [], "structure_from_the_learned_potential": {"cubic_cell_side_angstrom": 10.988, "positions_angstrom": {"In": [[0.015, 7.868, 10.693], [7.614, 9.21, 4.769], [6.416, 1.057, 6.173], [3.585, 1.588, 1.802], [5.432, 3.226, 3.933], [2.304, 6.315, 7.879], [3.367, 9.987, 0.308], [1.238, 3.218, 7.839], [4.59, 4.177, 7.136], [6.155, 10.938, 2.293], [8.994, 1.871, 4.031], [8.063, 3.907, 6.78], [2.743, 6.494, 4.192], [4.021, 1.286, 8.829], [5.7, 6.669, 5.37], [10.845, 7.565, 3.105], [8.175, 7.951, 1.284], [6.899, 10.846, 9.749], [10.338, 4.778, 1.615], [7.765, 8.049, 8.271], [10.518, 7.024, 6.283], [9.251, 2.534, 9.7], [1.161, 2.17, 0.066], [10.89, 4.218, 5.1], [1.655, 9.808, 7.825], [4.809, 9.23, 7.674]], "Mg": [[7.218, 2.619, 1.038], [4.646, 3.772, 10.215], [8.077, 5.549, 3.884], [5.293, 5.575, 1.739], [9.974, 10.614, 9.716], [10.407, 5.484, 8.971]], "O": [[4.091, 5.513, 10.787], [0.69, 6.133, 4.465], [0.673, 6.646, 1.407], [8.671, 4.422, 8.814], [3.732, 5.788, 5.923], [3.284, 10.309, 9.144], [6.147, 8.864, 9.428], [6.213, 4.205, 0.4], [10.326, 8.937, 1.557], [0.394, 5.172, 7.259], [4.071, 10.42, 2.472], [2.189, 0.264, 4.4], [2.018, 0.47, 1.012], [9.168, 6.676, 10.715], [6.553, 6.284, 9.114], [9.799, 3.733, 3.351], [0.533, 9.487, 9.608], [2.421, 1.473, 7.406], [1.695, 3.446, 5.732], [3.37, 5.734, 2.367], [3.344, 2.365, 10.695], [9.168, 6.386, 2.475], [5.716, 10.603, 4.583], [5.652, 0.173, 7.915], [7.911, 1.943, 7.518], [10.317, 1.032, 0.252], [8.835, 3.905, 0.49], [7.223, 2.647, 4.904], [5.336, 10.898, 0.265], [6.483, 8.386, 6.597], [4.342, 7.865, 4.225], [2.949, 4.385, 8.39], [0.223, 3.494, 9.636], [6.424, 6.927, 0.763], [3.379, 2.663, 3.571], [10.009, 2.359, 5.855], [4.68, 2.39, 5.852], [8.309, 0.078, 5.418], [8.089, 1.229, 2.232], [5.284, 2.915, 8.628], [7.781, 9.596, 2.601], [8.499, 9.847, 0.004], [1.342, 7.902, 6.951], [10.504, 1.205, 8.582], [7.563, 1.648, 10.402], [4.005, 7.432, 8.424], [6.133, 5.068, 3.449], [5.61, 2.04, 2.167], [6.334, 4.977, 6.435], [9.999, 8.601, 4.793], [9.589, 7.202, 8.11], [1.274, 4.024, 1.142], [3.463, 7.953, 0.306], [10.397, 0.3, 3.36], [7.32, 7.299, 4.268], [3.369, 9.865, 6.326], [0.182, 10.612, 6.471], [1.705, 8.728, 3.824], [1.201, 6.299, 9.854], [8.561, 10.186, 8.281], [9.133, 5.33, 5.602]], "Sn": [[7.648, 5.273, 10.442], [2.311, 5.794, 0.637], [5.038, 7.261, 10.168], [3.722, 9.739, 4.335], [9.445, 0.665, 7.008], [0.462, 10.123, 4.581], [9.416, 10.799, 1.612], [2.778, 1.876, 5.37]]}}, "structure_relaxed_by_dft": {"cubic_cell_side_angstrom": 10.96, "positions_angstrom": {"In": [[0.013, 7.854, 10.656], [7.602, 9.188, 4.756], [6.406, 1.058, 6.163], [3.548, 1.583, 1.812], [5.41, 3.222, 3.929], [2.292, 6.284, 7.838], [3.338, 9.952, 0.305], [1.213, 3.181, 7.824], [4.586, 4.174, 7.136], [6.131, 10.919, 2.28], [8.966, 1.868, 4.024], [8.048, 3.9, 6.761], [2.739, 6.472, 4.179], [4.02, 1.275, 8.818], [5.696, 6.646, 5.34], [10.822, 7.549, 3.091], [8.146, 7.928, 1.293], [6.884, 10.809, 9.723], [10.316, 4.765, 1.61], [7.751, 8.011, 8.263], [10.488, 7.012, 6.263], [9.214, 2.53, 9.672], [1.148, 2.171, 0.064], [10.866, 4.216, 5.09], [1.661, 9.787, 7.798], [4.801, 9.201, 7.646]], "Mg": [[7.194, 2.614, 1.048], [4.637, 3.745, 10.205], [8.063, 5.534, 3.871], [5.28, 5.563, 1.741], [9.962, 10.597, 9.694], [10.384, 5.463, 8.956]], "O": [[4.082, 5.49, 10.747], [0.688, 6.116, 4.444], [0.675, 6.633, 1.398], [8.642, 4.417, 8.791], [3.718, 5.762, 5.906], [3.284, 10.269, 9.118], [6.134, 8.83, 9.405], [6.189, 4.192, 0.42], [10.316, 8.928, 1.554], [0.384, 5.151, 7.233], [4.047, 10.389, 2.452], [2.183, 0.266, 4.378], [1.987, 0.46, 1.007], [9.13, 6.67, 10.677], [6.52, 6.248, 9.081], [9.77, 3.725, 3.345], [0.549, 9.474, 9.582], [2.417, 1.442, 7.393], [1.686, 3.426, 5.722], [3.365, 5.705, 2.36], [3.325, 2.346, 10.666], [9.148, 6.368, 2.462], [5.698, 10.584, 4.564], [5.646, 0.168, 7.895], [7.905, 1.937, 7.524], [10.282, 1.038, 0.25], [8.803, 3.896, 0.499], [7.207, 2.657, 4.902], [5.314, 10.867, 0.251], [6.487, 8.357, 6.577], [4.343, 7.837, 4.198], [2.924, 4.35, 8.369], [0.206, 3.506, 9.626], [6.401, 6.908, 0.755], [3.355, 2.666, 3.57], [9.987, 2.363, 5.854], [4.671, 2.383, 5.85], [8.292, 0.087, 5.402], [8.056, 1.228, 2.233], [5.291, 2.904, 8.616], [7.762, 9.581, 2.591], [8.482, 9.809, 10.955], [1.34, 7.888, 6.915], [10.515, 1.216, 8.561], [7.539, 1.637, 10.39], [3.982, 7.41, 8.395], [6.118, 5.061, 3.45], [5.58, 2.04, 2.167], [6.326, 4.977, 6.43], [9.967, 8.588, 4.775], [9.578, 7.189, 8.098], [1.278, 4.012, 1.147], [3.434, 7.917, 0.304], [10.375, 0.314, 3.348], [7.303, 7.288, 4.218], [3.365, 9.838, 6.296], [0.186, 10.588, 6.449], [1.714, 8.703, 3.808], [1.197, 6.286, 9.817], [8.555, 10.166, 8.258], [9.108, 5.334, 5.585]], "Sn": [[7.618, 5.258, 10.42], [2.307, 5.787, 0.627], [5.015, 7.238, 10.133], [3.713, 9.706, 4.31], [9.432, 0.663, 6.995], [0.464, 10.1, 4.56], [9.388, 10.776, 1.606], [2.776, 1.865, 5.367]]}}, "run_times": ["r²SCAN response to a field in our DFT code, 4 runs (99 to 101 atoms): 26 to 29 s each on one H100."]}